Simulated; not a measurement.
{"formula": "Y3ONS2", "space_group": "C2/m", "property": "relaxed structure and formation energy", "method": {"name": "r²SCAN", "program": "dft", "known_error": "On compounds other than oxides and halides in our tests, it missed measured formation enthalpies by 0.06 eV per atom and volumes by 1.6% on average. Its competing phases and elements may have used any of our builds. Put on one zero, their energies agreed within 0.13 meV per atom in nine of ten, but about one magnetic run in fifty ended in another state."}, "notes": ["A learned potential took the relaxation's first steps, and DFT finished it. No distortion of lower symmetry was looked for, except any that an order of spins or orbitals brings, so the crystal may be unstable against one.", "The hull is built from a list of measured and predicted phases of these elements, in the same method. Most of those were relaxed by a learned potential and then loosely by DFT, which in a few left the potential's cell as it was.", "In our tests the cohesive energies of 22 transition metals missed by 0.4 eV per atom on average, and a compound carries its elements' errors in proportion.", "A label such as Y1 counts that element's sites, in the structure's order.", "Our list of phases has no other structure of this formula, so none was compared.", "The gap in r²SCAN is typically 20 to 30% too narrow, by our tests."], "values": {"formation_energy_eV_per_atom": -2.688, "energy_above_hull_meV_per_atom": 7, "cohesive_energy_eV_per_atom": 6.39, "band_gap_eV": 2.59, "gap_is_direct": false, "least_direct_gap_eV": 2.68, "density_g_per_cm3": 4.41, "volume_Å3_per_atom": 19.41, "magnetic_order": "none", "dimensions_of_bonding": 3, "is_polar": false, "nearest_neighbours_Å": {"Y–N": 2.15, "Y–O": 2.24, "Y–S": 2.74}, "neighbours": {"Y1": "1 N at 2.22 Å, 2 O at 2.24 Å and 3 S (1 at 2.84 and 2 at 2.88 Å)", "Y2": "1 N at 2.15 Å and 5 S (2 at 2.74, 2 at 2.76 and 1 at 3.07 Å) [YNS₅ octahedron, uneven bonds, angles 84 to 103°]", "Y3": "2 O at 2.28 and 2.29 Å, 2 N at 2.32 Å and 3 S (1 at 2.93 and 2 at 3.01 Å)", "O": "4 Y (2 at 2.24, 1 at 2.28 and 1 at 2.29 Å)", "N": "4 Y (1 at 2.15, 1 at 2.22 and 2 at 2.32 Å)", "S1": "6 Y at 2.74 to 3.01 Å", "S2": "5 Y (2 at 2.76, 2 at 2.88 and 1 at 3.07 Å)"}, "shortest_distances_of_other_pairs_Å": {"Y–Y": 3.47}, "lowest_mixture_of_other_formulas": [{"formula": "Y4N2S3", "space_group": "C2/m", "share_of_atoms": 0.643, "formation_energy_eV_per_atom": -2.239, "structure_is_from": "the Materials Project"}, {"formula": "Y2O2S", "space_group": "P-3m1", "share_of_atoms": 0.357, "formation_energy_eV_per_atom": -3.516, "structure_is_from": "the Materials Project"}], "energy_above_that_mixture_meV_per_atom": 7}, "structure": {"cell": {"a": 15.134, "b": 3.825, "c": 9.522, "beta": 99.54}, "sites": [["Y", "4i", 0.0524, 0, 0.2625], ["Y", "4i", 0.1967, 0, 0.672], ["Y", "4i", 0.3895, 0, 0.0555], ["O", "4i", 0.4599, 0, 0.8613], ["N", "4i", 0.0951, 0, 0.8055], ["S", "4i", 0.2152, 0, 0.1519], ["S", "4i", 0.3648, 0, 0.5302]], "relaxed_in": "r²SCAN", "before_relaxation": {"source": "a calculated one, made by putting other elements into a structure from the Materials Project or the Crystallography Open Database and relaxing it with the learned potential PET-OMat", "space_group": "C2/m", "cell": {"a": 15.195, "b": 3.835, "c": 9.529, "beta": 99.82}, "sites": [["Y", "4i", 0.0533, 0, 0.2624], ["Y", "4i", 0.196, 0, 0.6717], ["Y", "4i", 0.3896, 0, 0.0561], ["O", "4i", 0.4595, 0, 0.8612], ["N", "4i", 0.0944, 0, 0.8049], ["S", "4i", 0.2158, 0, 0.1524], ["S", "4i", 0.3642, 0, 0.5306]]}}, "notes_on_the_results": {"notes": ["Through its 2 O, 1 N and 3 S, Y1 shares edges with 9 Y, and corners with 4 Y (Y–N/S–Y 128 to 177°). Through its 1 N and 5 S, Y2 shares edges with 10 Y, and corners with 5 Y (Y–N/S–Y 128 to 175°). Through its 2 O, 2 N and 3 S, Y3 shares edges with 12 Y, and corners with 3 Y.", "The formation energy is relative to hcp Y (ferromagnetic in r²SCAN, unlike the real metal; the moments lower that metal by about 40 meV per Y atom), O₂ molecules, N₂ molecules and orthorhombic S₈.", "No moments survive from a start with parallel spins.", "The band gap is indirect, from the zone-boundary point k = (0, 0, 0.5) to the zone-boundary point k = (1, 0, 0). The least direct gap lies at a point near k = (0.12, 0, −0.19). Here k is in the reciprocal axes of the conventional cell."]}, "run_times": {"relaxation_and_ground_state": ["The learned potential PET-MAD, first guess at the structure, which DFT may not use (14 atoms): 16 s on 4 vCPUs (AMD EPYC).", "r²SCAN single point, 2 runs (14 atoms): 15 s (36 k-points, spin-polarised) and 16 s (144 k-points) on 4 vCPUs (AMD EPYC).", "r²SCAN relaxation (14 atoms, 36 k-points, 5 steps): 8 s on 16 vCPUs (AMD EPYC).", "r²SCAN single point with band energies (14 atoms, 36 k-points, bands at 99 k-points): 9 s on 16 vCPUs (AMD EPYC).", "r²SCAN single point with band energies, 2 runs (14 atoms, 36 k-points): 16 s (bands at 19 k-points) and 20 s (bands at 37 k-points) on 4 vCPUs (AMD EPYC).", "Together these used 10 vCPU-minutes."]}}